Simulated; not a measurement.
{"formula": "Ag5NiBr8", "space_group": "Immm", "property": "magnetic ground state among collinear orders", "method": {"name": "r²SCAN+U+rVV10 (U = 2.4 eV on Ni)", "program": "dft", "known_error": "On oxides and halides with a U in our tests, it told rightly whether a magnet has a net moment or is an antiferromagnet in 158 of 184, missed measured ordered moments by 0.3 μB on average, and gave an order to 10 of 11 that really have none. Its competing phases and elements may have used any of our builds. Put on one zero, their energies agreed within 0.13 meV per atom in nine of ten, but about one magnetic run in fifty ended in another state."}, "notes": ["The moments are spins alone, and a site's is that within a sphere whose radius is about 0.4 of its atom's shortest bond.", "A label such as Br3 counts that element's sites, in the structure's order.", "With a U, an order of the d orbitals can distort a crystal far more than it really does."], "caution": "Some of these results are doubtful; see the notes after them.", "structure": {"cell": {"a": 8.011, "b": 8.058, "c": 10.845}, "sites": [["Ag", "2a", 0, 0, 0], ["Ag", "8k", 0.25, 0.25, 0.25], ["Ni", "2d", 0.5, 0, 0.5], ["Br", "4i", 0, 0, 0.2561], ["Br", "4j", 0.5, 0, 0.2601], ["Br", "8n", 0.2307, 0.275, 0]], "relaxed_in": "r²SCAN+U+rVV10 (U = 2.4 eV on Ni)", "starting_structure": "a calculated one from the Alexandria database"}, "values": {"magnetic_order": "antiferromagnetic", "kind_of_order_is_decided_in_this_method": false, "net_moment_μB_per_formula_unit": 0.0, "site_moments_μB": {"Ni": [1.65, -1.65], "Br3": [0.04, -0.04], "Br2": [0.04, -0.04]}, "list_of_orders": [{"order": "the ground state's order (spins opposed in all of the Ni–Ni pairs at 7.85 Å)", "energy_meV_per_magnetic_atom": -2.3}, {"order": "parallel spins", "energy_meV_per_magnetic_atom": 0}, {"order": "spins opposed in half of the Ni–Ni pairs at 7.85 Å", "energy_meV_per_magnetic_atom": 1.3}, {"order": "no moments", "energy_meV_per_magnetic_atom": 1968}]}, "ground_state": {"method": "r²SCAN+U+rVV10", "program": "dft", "energy_above_hull_meV_per_atom": 16}, "notes_on_the_results": {"notes": ["By their coarse meshes of k-points, the list's energies can be several meV off.", "The crystal's relaxation began in space group I-4m2 with 14 atoms in the primitive cell, and didn't keep that symmetry.", "The magnetic order is undecided, since the lowest states are too close to rank with confidence. One of them has a net moment of 2.0 μB per formula unit, and the values are for another. Spins are opposed in all of the Ni–Ni pairs at 7.85 Å and in none at 8.01 Å. The spins form alternating (001) layers, 5.4 Å apart. In the usual tetragonal axes of the undistorted crystal, they are (100) layers. With its spins parallel, the net moment is 2.04 μB per formula unit, which counts the spin outside the spheres too.", "This is the lowest state found from 16 collinear starts. The list's distances and energies, per Ni, are from rougher runs with fewer k-points, on the structure relaxed from parallel spins. With the full k-points, and relaxed only where that promised a gain, this state lies 2.5 meV per Ni below parallel spins. Relaxing this order promised next to no gain, so its structure is the one to which the parallel start relaxed.", "The electrons with a U may settle in several states, and this is the lowest that a search found in this cell. The orbitals with a U have less symmetry than the starting structure, and the atoms were free to follow. A run that starts from free atoms' orbitals, with high parallel spins, ends instead in another metallic state. That lies 30 meV per atom above the lowest state that a search of the orbitals finds, with both on a starting guess that a learned potential had relaxed and DFT hadn't.", "The ground state's Fermi level lies about 0.4 eV below a gap of about 1.3 eV, with 2 holes between them for every 28 atoms.", "The crystal comes out as a metal with its U, which suits insulators: a U favours moments, and an order of charges or orbitals that would open a gap can be missed."]}}